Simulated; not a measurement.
{"formula": "Ba3SrTc2N6", "space_group": "P-3m1", "property": "orbital make-up of the electronic states", "method": {"name": "r²SCAN, with Löwdin's projections of the states", "program": "our DFT code", "known_error": "In our tests on 61 crystals, our DFT code and VASP agreed within 0.05 eV on a centre and 1 point on a share nine times in ten, but another choice of orbitals often changes a share by 10 to 60% of itself, and typically moves a centre by 0.1 eV, or by 0.3 for an early metal's d and 0.7 for a metal's p."}, "notes": ["Our DFT code projects the states on free atoms' orbitals, made orthogonal by Löwdin's method, and our own script averages over energy, so counts and shares are approximate.", "A shell's centre is the mean energy of the middle 80% of its filled states, over all its element's atoms, and its marks are the means around their 10% and 90% points. Its count includes its share of the bonds, so a formally empty shell has one too.", "What a shell has below the lowest energy that is counted, as in the 2s bands of N, O and F, is left out, so its count can be short.", "Energies are from the valence-band top, and states are counted down to −12 eV, or −17 for Ba 5p. A shell may have gaps between its marks, so its centre is a mean and needn't be a level. Weight in a distant band can pull a mark far out, and the centre too.", "The shares of the highest filled and the lowest empty state are means over any states that are degenerate with them. Those within 0.3 eV can differ, since a flatter band nearby can outweigh that state.", "The rest of the states lies in shells that aren't named, such as most elements' outer s, or in no orbital, as between the atoms. Most metals' empty p shells aren't projected on, so their neighbours' counts and shares take in part of that weight.", "The empty d shells of Ba and Sr are projected on for the shares, and not for the counts.", "The d shells of Ba and Sr are wide enough to take in part of the neighbours' states, so their weight in the filled states can be too high.", "These states are calculated without spin–orbit coupling, which would split Ba 5p.", "The remaining notes are on the crystal's structure and ground state.", "The gap in r²SCAN is typically 20 to 30% too narrow, by our tests."], "structure": {"cell": {"a": 6.348, "c": 7.376}, "sites": [["Ba", "1a", 0, 0, 0], ["Ba", "2d", "1/3", "2/3", 0.2789], ["Sr", "1b", 0, 0, 0.5], ["Tc", "2d", "1/3", "2/3", 0.7628], ["N", "6i", 0.174, 0.826, 0.7304]], "relaxed_in": "r²SCAN", "starting_structure": "a calculated one from the Alexandria database"}, "values": {"filled_shells": {"Ba 5p": {"electrons_per_atom": 6.0, "centre_eV": -12.81, "lower_mark_eV": -13.7, "upper_mark_eV": -11.8}, "Tc 4d": {"electrons_per_atom": 5.0, "centre_eV": -3.61, "lower_mark_eV": -4.7, "upper_mark_eV": -0.7}, "N 2p": {"electrons_per_atom": 4.2, "centre_eV": -2.57, "lower_mark_eV": -4.5, "upper_mark_eV": -1.1}}, "shares_within_0.3_eV_of_the_valence_band_top_percent": {"Tc 4d": 42, "N 2p": 23, "Ba 5d": 11, "the rest": 25}, "shares_within_0.3_eV_of_the_conduction_band_bottom_percent": {"Tc 4d": 45, "N 2p": 29, "Ba 5d": 15, "Sr 4d": 6, "the rest": 5}, "shares_of_the_highest_filled_state_percent": {"Tc 4d": 54, "N 2p": 19, "Ba 5d": 1, "the rest": 26}, "shares_of_the_lowest_empty_state_percent": {"Tc 4d": 50, "N 2p": 25, "Sr 4d": 12, "Ba 5d": 4, "the rest": 10}}, "ground_state": {"method": "r²SCAN", "program": "our DFT code", "energy_above_hull_meV_per_atom": 8, "magnetic_order": "none"}, "notes_on_the_results": {"notes": ["The highest energy at which Ba 5p holds most of the states is −11.57 eV, and the next band begins 6.50 eV above that."]}, "run_times": {"this_property": ["Our DFT code, r²SCAN single point with density of states, 2 runs (12 atoms, 100 k-points, 800-point k-mesh for the density of states): 27 to 32 s each on 16 vCPUs (Intel Xeon).", "Of these, the runs added for the analysis of the shells (methods run: r²SCAN) used 7.2 vCPU-minutes.", "Of these, the runs added for the analysis of the band edges (methods run: r²SCAN) used 8.5 vCPU-minutes.", "A calculation may also rest on runs that weren't added for it."]}}